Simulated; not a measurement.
{"material": "amorphous Zr₀.₉P₀.₁O₂.₀₅ on Si", "family": "amorphous insulators on silicon, germanium and other cubic channels", "design": {"channel": "Si", "host": "Zr", "guest": "P", "share": 0.1, "nitrogen": 0}, "what": "one cell of amorphous Zr₀.₉P₀.₁O₂.₀₅", "formula": "Zr31O72P4", "method": "Quenched from the melt with the learned potential PET-MAD, which also gave the vibrations, and relaxed with its cell in r²SCAN (our DFT code). The gap with vibrations is from one snapshot, so its difference from the gap at rest is noisy. A gap is at Γ. It passes over one filled level for every 20 anions, and up to as many empty ones that are spread over fewer than ten atoms. The optical permittivity is from r²SCAN in VASP.", "check_against_measurements": {"summary": "This method failed its check, against internal photoemission from one group on 12 channels and photoemission from seven groups on silicon. Between channels, a change in the insulator's conduction edge over the channel's valence edge was 0.68 eV off (root mean square), where 0.5 was allowed and predicting no change gives 0.70. A change of insulator was 0.69 eV off for electrons, against 0.64, and 0.87 for holes, against 0.92. Without silica, both were about twice as far off as predicting no change. Against internal photoemission, the conduction edges of insulators other than silica lay 0.5 eV too low on silicon, on average, and 0.5 eV too high on germanium. Barriers for holes were 0.7 eV too high on average, and Al₂O₃'s and HfO₂'s on silicon 0.9 to 2.3 eV too high. Nine of the alloy channels weren't compared, SiGe among them. The channel's gap, which the barrier for electrons subtracts, is unchecked, as are the density, the permittivity and the bonds.", "properties": {}}, "caveats": ["By our own rule, a cell is partly crystallised if its cations' strongest Bragg peak is over half a perfect crystal's. Glassy ones have 0.15 to 0.4 of it, and some lie between.", "The hybrid's gaps of these glasses can miss those of real films by about 2 eV either way. Silica's is 9.9 eV against a measured 8.9 (Afanas'ev and Stesmans, 2000)."], "quench_ps": 14.7, "partly_crystallised": false, "density_g_cm3": 4.7, "optical_permittivity_zz": 4.069, "gap_ev": {"r2scan": 4.513, "hse06": 5.616, "dielectric_dependent_pbe0": 6.344, "dielectric_dependent_pbe0_with_vibrations": 5.925}, "cations": {"P": {"anions_around": 4.0, "median_bond_angstrom": 1.537}, "Zr": {"anions_around": 6.355, "median_bond_angstrom": 2.128}}, "largest_force_left_ev_angstrom": 0.052, "structure_from_learned_potential": {"lattice_angstrom": [[11.338, 0.0, 0.0], [0.0, 11.338, 0.0], [0.0, 0.0, 11.338]], "sites_fractional": [["Zr", 0.7005, 0.4828, 0.7582], ["Zr", 0.9127, 0.5481, 0.0208], ["P", 0.8897, 0.7064, 0.8005], ["O", 0.6741, 0.8301, 0.6963], ["O", 0.5016, 0.7603, 0.5367], ["Zr", 0.3932, 0.3633, 0.8865], ["O", 0.344, 0.0504, 0.8469], ["Zr", 0.2191, 0.4523, 0.2925], ["O", 0.3507, 0.7144, 0.1429], ["O", 0.7326, 0.3089, 0.7877], ["O", 0.1993, 0.2949, 0.6106], ["O", 0.1698, 0.6249, 0.2531], ["O", 0.3205, 0.5769, 0.7204], ["O", 0.9378, 0.8179, 0.7459], ["O", 0.0975, 0.5412, 0.6847], ["O", 0.5936, 0.6308, 0.7463], ["O", 0.3397, 0.1364, 0.1879], ["O", 0.1309, 0.0919, 0.6041], ["O", 0.7743, 0.7798, 0.4998], ["Zr", 0.448, 0.9398, 0.459], ["O", 0.5495, 0.1852, 0.9303], ["Zr", 0.134, 0.3113, 0.0016], ["O", 0.4964, 0.157, 0.3444], ["O", 0.6216, 0.9839, 0.4565], ["O", 0.2021, 0.8194, 0.7049], ["Zr", 0.8297, 0.807, 0.0889], ["Zr", 0.2218, 0.4736, 0.5979], ["Zr", 0.4137, 0.0939, 0.0258], ["O", 0.131, 0.4219, 0.4441], ["P", 0.3626, 0.1683, 0.3163], ["Zr", 0.5011, 0.8329, 0.1284], ["O", 0.522, 0.6886, 0.9986], ["O", 0.2934, 0.231, 0.9756], ["O", 0.8667, 0.9669, 0.0326], ["O", 0.3223, 0.5117, 0.9731], ["O", 0.3134, 0.0631, 0.3928], ["Zr", 0.2569, 0.8866, 0.8715], ["O", 0.2945, 0.6054, 0.4871], ["O", 0.8075, 0.0818, 0.2291], ["Zr", 0.817, 0.1816, 0.7038], ["Zr", 0.505, 0.0938, 0.7486], ["O", 0.9141, 0.2896, 0.5864], ["O", 0.1223, 0.0038, 0.813], ["O", 0.7059, 0.4905, 0.5745], ["Zr", 0.6965, 0.0483, 0.9923], ["Zr", 0.1434, 0.9689, 0.3767], ["O", 0.3804, 0.5268, 0.264], ["Zr", 0.6724, 0.1357, 0.3636], ["O", 0.0551, 0.8774, 0.4902], ["O", 0.4153, 0.8058, 0.7903], ["Zr", 0.8902, 0.2574, 0.196], ["O", 0.2073, 0.8527, 0.2575], ["O", 0.6712, 0.0831, 0.6757], ["O", 0.9865, 0.7125, 0.0846], ["O", 0.5592, 0.032, 0.1181], ["Zr", 0.6615, 0.6823, 0.5797], ["Zr", 0.5813, 0.7829, 0.8522], ["O", 0.587, 0.6698, 0.2287], ["O", 0.6332, 0.4811, 0.1374], ["O", 0.3151, 0.2867, 0.3521], ["O", 0.8452, 0.1001, 0.864], ["O", 0.9366, 0.3231, 0.3595], ["O", 0.7069, 0.2294, 0.5053], ["Zr", 0.1592, 0.7648, 0.108], ["O", 0.3773, 0.916, 0.0253], ["Zr", 0.2137, 0.1782, 0.7492], ["Zr", 0.1739, 0.5643, 0.8482], ["O", 0.294, 0.8383, 0.4736], ["O", 0.8046, 0.7338, 0.906], ["O", 0.6645, 0.8542, 0.0352], ["O", 0.0813, 0.1341, 0.3667], ["O", 0.773, 0.486, 0.9287], ["Zr", 0.0042, 0.0566, 0.9484], ["O", 0.2102, 0.7204, 0.9384], ["Zr", 0.0561, 0.9316, 0.6524], ["P", 0.6851, 0.5771, 0.2205], ["O", 0.8241, 0.6283, 0.7118], ["Zr", 0.3439, 0.7323, 0.6306], ["O", 0.5555, 0.4281, 0.85], ["Zr", 0.315, 0.7126, 0.3298], ["O", 0.7477, 0.218, 0.0579], ["O", 0.3966, 0.2428, 0.7419], ["O", 0.4517, 0.8495, 0.2988], ["O", 0.073, 0.4777, 0.9773], ["Zr", 0.7874, 0.3748, 0.4454], ["O", 0.5842, 0.9729, 0.8679], ["O", 0.7872, 0.8655, 0.256], ["Zr", 0.0651, 0.2522, 0.4913], ["O", 0.7267, 0.5289, 0.3384], ["O", 0.1279, 0.9229, 0.0183], ["O", 0.7903, 0.6313, 0.1506], ["O", 0.0697, 0.2096, 0.8585], ["O", 0.428, 0.0088, 0.6195], ["O", 0.8966, 0.4101, 0.1228], ["O", 0.4778, 0.3679, 0.0524], ["P", 0.8627, 0.9713, 0.294], ["O", 0.7277, 0.2909, 0.2911], ["O", 0.0156, 0.1822, 0.0773], ["Zr", 0.6501, 0.3501, 0.9934], ["O", 0.1541, 0.3565, 0.1703], ["O", 0.8977, 0.0244, 0.6409], ["O", 0.987, 0.6329, 0.8596], ["Zr", 0.4462, 0.5524, 0.0974], ["O", 0.8395, 0.0138, 0.42], ["O", 0.9891, 0.9463, 0.2603], ["Zr", 0.7537, 0.9368, 0.5776], ["O", 0.2192, 0.3798, 0.8243]]}, "structure_after_r2scan": {"lattice_angstrom": [[11.146, 0.236, -0.019], [0.236, 11.374, 0.083], [-0.019, 0.083, 11.443]], "sites_fractional": [["Zr", 0.7086, 0.4837, 0.7613], ["Zr", 0.9166, 0.5453, 0.0252], ["P", 0.8923, 0.7102, 0.7982], ["O", 0.6704, 0.8341, 0.6908], ["O", 0.5051, 0.7577, 0.5343], ["Zr", 0.41, 0.3445, 0.8923], ["O", 0.3269, 0.0496, 0.849], ["Zr", 0.2052, 0.4513, 0.286], ["O", 0.3495, 0.7079, 0.1478], ["O", 0.7745, 0.32, 0.8008], ["O", 0.2041, 0.2995, 0.6087], ["O", 0.1637, 0.6279, 0.2558], ["O", 0.3243, 0.5764, 0.7229], ["O", 0.9446, 0.8138, 0.7359], ["O", 0.1014, 0.5369, 0.6895], ["O", 0.5945, 0.6319, 0.7466], ["O", 0.3257, 0.1169, 0.1908], ["O", 0.1254, 0.1015, 0.6024], ["O", 0.7747, 0.788, 0.4959], ["Zr", 0.4501, 0.9291, 0.4617], ["O", 0.5229, 0.1667, 0.9227], ["Zr", 0.1319, 0.3043, 0.002], ["O", 0.4956, 0.1793, 0.3198], ["O", 0.6119, 0.004, 0.456], ["O", 0.2003, 0.8187, 0.7022], ["Zr", 0.8294, 0.8079, 0.0911], ["Zr", 0.2305, 0.4771, 0.5989], ["Zr", 0.401, 0.0815, 0.0262], ["O", 0.1425, 0.4343, 0.4459], ["P", 0.3589, 0.1662, 0.3091], ["Zr", 0.4977, 0.8252, 0.131], ["O", 0.5209, 0.681, 0.0004], ["O", 0.2986, 0.2375, 0.9992], ["O", 0.8617, 0.9664, 0.034], ["O", 0.3299, 0.4998, 0.9723], ["O", 0.3219, 0.0669, 0.398], ["Zr", 0.2518, 0.881, 0.869], ["O", 0.3027, 0.6109, 0.4926], ["O", 0.8229, 0.0985, 0.2266], ["Zr", 0.8142, 0.1821, 0.7038], ["Zr", 0.4963, 0.0799, 0.7482], ["O", 0.9159, 0.2853, 0.5802], ["O", 0.1102, 0.0008, 0.8095], ["O", 0.7128, 0.4941, 0.5794], ["Zr", 0.6872, 0.044, 0.9883], ["Zr", 0.146, 0.9746, 0.37], ["O", 0.3718, 0.5103, 0.2572], ["Zr", 0.6738, 0.1513, 0.3579], ["O", 0.0561, 0.8936, 0.4852], ["O", 0.4137, 0.8023, 0.7931], ["Zr", 0.9315, 0.2632, 0.2167], ["O", 0.2057, 0.8529, 0.2559], ["O", 0.6624, 0.0964, 0.6777], ["O", 0.9882, 0.7077, 0.0836], ["O", 0.5505, 0.0188, 0.1138], ["Zr", 0.6722, 0.6855, 0.5816], ["Zr", 0.5852, 0.7754, 0.8567], ["O", 0.5884, 0.6756, 0.2353], ["O", 0.6379, 0.4856, 0.1511], ["O", 0.2923, 0.2798, 0.3393], ["O", 0.8428, 0.0915, 0.8572], ["O", 0.9525, 0.355, 0.3678], ["O", 0.6993, 0.2397, 0.5011], ["Zr", 0.1615, 0.7623, 0.1079], ["O", 0.3689, 0.904, 0.0225], ["Zr", 0.2103, 0.1821, 0.7464], ["Zr", 0.1805, 0.5589, 0.8501], ["O", 0.2896, 0.8387, 0.4713], ["O", 0.8041, 0.7502, 0.8971], ["O", 0.6611, 0.8412, 0.0383], ["O", 0.066, 0.1451, 0.3547], ["O", 0.7723, 0.5134, 0.9292], ["Zr", 0.9995, 0.0545, 0.9492], ["O", 0.2108, 0.7148, 0.9386], ["Zr", 0.0541, 0.9365, 0.6491], ["P", 0.6891, 0.5813, 0.2292], ["O", 0.8274, 0.6325, 0.7114], ["Zr", 0.347, 0.7329, 0.6339], ["O", 0.5708, 0.4127, 0.8494], ["Zr", 0.3121, 0.7115, 0.3339], ["O", 0.7258, 0.2032, 0.0442], ["O", 0.3946, 0.235, 0.7399], ["O", 0.4474, 0.8464, 0.3004], ["O", 0.0793, 0.4758, 0.982], ["Zr", 0.7918, 0.3806, 0.451], ["O", 0.5836, 0.9613, 0.8652], ["O", 0.7828, 0.8828, 0.2493], ["Zr", 0.0718, 0.2594, 0.4893], ["O", 0.729, 0.536, 0.3489], ["O", 0.1216, 0.9177, 0.0154], ["O", 0.7979, 0.6292, 0.1607], ["O", 0.0697, 0.2106, 0.8623], ["O", 0.4198, 0.9894, 0.6237], ["O", 0.872, 0.3884, 0.0976], ["O", 0.5019, 0.3663, 0.0522], ["P", 0.8633, 0.9809, 0.2898], ["O", 0.753, 0.2972, 0.2937], ["O", 0.0234, 0.1737, 0.0779], ["Zr", 0.6802, 0.3642, 0.0075], ["O", 0.106, 0.3561, 0.1789], ["O", 0.8898, 0.0254, 0.635], ["O", 0.9875, 0.6326, 0.8637], ["Zr", 0.4473, 0.5439, 0.0969], ["O", 0.8314, 0.0188, 0.4145], ["O", 0.9915, 0.9439, 0.2618], ["Zr", 0.7456, 0.9426, 0.5734], ["O", 0.2262, 0.3705, 0.8292]]}, "run_times": ["r²SCAN and HSE06 on the channel's crystal in our DFT code (8 atoms): 26 s on 16 vCPUs (Intel Xeon).", "melt, quench and vibrations of the glass with PET-MAD, 6 runs (107 atoms): 3,050 to 3,135 s each on 4 vCPUs (AMD EPYC).", "r²SCAN relaxation of the glass in our DFT code, 6 runs (107 atoms): 244 to 1,217 s each on 16 vCPUs (AMD EPYC, Intel Xeon).", "levels of the glass in our DFT code, once with HSE06 and twice with dielectric-dependent PBE0, 6 runs (107 atoms): 232 to 484 s each on 16 vCPUs (AMD EPYC, Intel Xeon).", "melt and quench of the insulator on the channel with PET-MAD, 10 runs (217 atoms): 578 to 1,418 s each on 16 vCPUs (AMD EPYC, Intel Xeon).", "r²SCAN relaxation of the stack in our DFT code, 10 runs (217 atoms): 130 to 360 s each on 16 vCPUs (AMD EPYC, Intel Xeon)."]}